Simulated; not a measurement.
{"formula": "SrAuAl", "space_group": "P-6m2", "property": "electric field gradients and quadrupole couplings", "method": {"name": "r²SCAN", "program": "dft", "known_error": "These runs use's own PAW data, which differ from the ground state's."}, "notes": ["The gradients are for atoms at rest. Vzz is the tensor's principal value of largest size. A coupling is the size of eQVzz/h, for the isotope's tabulated quadrupole moment Q (Stone, IAEA, INDC(NDS)-0833, 2021).", "Spin–orbit coupling is left out, which can move the gradients at and beside Au. In our tests it moved some heavy elements' by next to nothing, and Bi's in Bi₂Se₃ by over half."], "caution": "Some of these results are doubtful; see the notes after them.", "values": {"sites": {"Sr": {"Vzz_1e21_V_per_m2": -2.76, "asymmetry": 0.0, "isotope": "87Sr", "quadrupole_coupling_size_MHz": 20.4, "highest_NQR_line_MHz": 3.39}, "Au": {"Vzz_1e21_V_per_m2": 34.7, "asymmetry": 0.0, "Vzz_axis": "along c", "isotope": "197Au", "quadrupole_coupling_size_MHz": 459, "highest_NQR_line_MHz": 230}, "Al": {"Vzz_1e21_V_per_m2": 3.09, "asymmetry": 0.0, "isotope": "27Al", "quadrupole_coupling_size_MHz": 11.0, "highest_NQR_line_MHz": 3.29}}}, "structure": {"cell": {"a": 4.504, "c": 4.424}, "sites": [["Sr", "1a", 0, 0, 0], ["Au", "1d", "1/3", "2/3", 0.5], ["Al", "1f", "2/3", "1/3", 0.5]], "relaxed_in": "r²SCAN", "starting_structure": "a calculated one from the Alexandria database"}, "ground_state": {"method": "r²SCAN", "program": "dft", "energy_above_hull_meV_per_atom": 48, "magnetic_order": "none"}, "notes_on_the_results": {"notes": ["By Löwdin's projections in the DFT code, Au's d orbitals hold 9.62 electrons, and dxy + dx²−y² − (dxz + dyz)/2 − dz² is −0.07, with z along the axis of Vzz. These counts move charge from anions to cations, so they compare only between sites with like neighbours, and to about 0.03 electron. A positive imbalance makes Vzz more positive, but uneven p orbitals, which aren't counted, often outweigh it.", "The gradient at Au is less sure than the known error says. Those of linear gold(I) were 11 to 38% too small, and those of square-planar gold(III) up to 1.9 mm/s off, most of all where the measured one is near zero.", "At Sr and Al, a coarser mesh of k-points may change the gradient by up to a quarter, or by 0.04 × 10²¹ V/m² where it is small.", "The remaining notes are on the crystal's structure and ground state.", "The crystal lies 48 meV per atom above another structure of this formula, one from Alexandria in space group P2_13."]}, "run_times": {"this_property": ["r²SCAN single point with electric field gradients (3 atoms, 25×25×25 k-mesh): 1.8 min on 4 vCPUs (Intel Xeon).", "r²SCAN single point with electric field gradients on a coarser k-mesh as a check (3 atoms, 6,156 k-points): 23 s on 4 vCPUs (Intel Xeon).", "r²SCAN single point (3 atoms, 15×15×15 k-mesh): 22 s on 4 vCPUs (Intel Xeon).", "Together these used 10 vCPU-minutes."]}}